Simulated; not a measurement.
{"formula": "MnSbS2Cl", "space_group": "Pnma", "property": "orbital make-up of the electronic states", "method": {"name": "r²SCAN+rVV10, with Löwdin's projections of the states", "program": "our DFT code", "known_error": "In our tests on 61 crystals, our DFT code and VASP agreed within 0.05 eV on a centre and 1 point on a share nine times in ten, but another choice of orbitals often changes a share by 10 to 60% of itself, and typically moves a centre by 0.1 eV, or by 0.3 for an early metal's d and 0.7 for a metal's p."}, "notes": ["Our DFT code projects the states on free atoms' orbitals, made orthogonal by Löwdin's method, and our own script averages over energy, so counts and shares are approximate.", "A shell's centre is the mean energy of the middle 80% of its filled states, over all its element's atoms, and its marks are the means around their 10% and 90% points. Its count includes its share of the bonds, so a formally empty shell has one too.", "The shares of the highest filled and the lowest empty state are means over any states that are degenerate with them. Those within 0.3 eV can differ, since a flatter band nearby can outweigh that state.", "The rest of the states lies in shells that aren't named, such as most elements' outer s, or in no orbital, as between the atoms. Most metals' empty p shells aren't projected on, so their neighbours' counts and shares take in part of that weight.", "These states are calculated without spin–orbit coupling, which would split Sb 5p.", "The remaining notes are on the crystal's structure and ground state.", "Without a U, the gap in r²SCAN+rVV10 of a compound with moments on an open d shell can be several times too narrow.", "r²SCAN+rVV10 can choose the wrong magnetic order, or give one to a crystal that really has none."], "values": {"filled_shells": {"Mn 3d": {"electrons_per_atom": 5.3, "centre_eV": -2.6, "lower_mark_eV": -4.3, "upper_mark_eV": -0.7}, "Sb 5s": {"electrons_per_atom": 1.9, "centre_eV": -8.27, "lower_mark_eV": -13.6, "upper_mark_eV": -1.5}, "Sb 5p": {"electrons_per_atom": 2.3, "centre_eV": null, "lower_mark_eV": null, "upper_mark_eV": -1.6}, "S 3p": {"electrons_per_atom": 4.7, "centre_eV": -3.13, "lower_mark_eV": -6.0, "upper_mark_eV": -0.8}, "Cl 3p": {"electrons_per_atom": 5.6, "centre_eV": -3.38, "lower_mark_eV": -4.9, "upper_mark_eV": -1.6}}, "shares_within_0.3_eV_of_the_valence_band_top_percent": {"S 3p": 49, "Mn 3d": 32, "Cl 3p": 9, "Sb 5s": 4, "Sb 5p": 2, "the rest": 3}, "shares_within_0.3_eV_of_the_conduction_band_bottom_percent": {"Sb 5p": 57, "S 3p": 14, "Mn 3d": 10, "Cl 3p": 1, "Sb 5s": 1, "the rest": 16}, "shares_of_the_highest_filled_state_percent": {"S 3p": 53, "Mn 3d": 28, "Cl 3p": 10, "Sb 5s": 4, "Sb 5p": 2, "the rest": 2}, "shares_of_the_lowest_empty_state_percent": {"Sb 5p": 65, "S 3p": 9, "Mn 3d": 3, "Sb 5s": 2, "Cl 3p": 1, "the rest": 20}}, "structure": {"cell": {"a": 9.403, "b": 3.805, "c": 12.167}, "sites": [["Mn", "4c", 0.0004, 0.25, 0.2352], ["Sb", "4c", 0.3089, 0.25, 0.9638], ["S", "4c", 0.0522, 0.25, 0.6152], ["S", "4c", 0.2442, 0.25, 0.3227], ["Cl", "4c", 0.439, 0.25, 0.6124]], "relaxed_in": "r²SCAN+rVV10", "starting_structure": "a calculated one from the Materials Project"}, "ground_state": {"method": "r²SCAN+rVV10", "program": "our DFT code", "energy_above_hull_meV_per_atom": 0, "magnetic_order": "antiferromagnetic"}, "notes_on_the_results": {"notes": ["Part of Sb 5p lies far down, among the s bands, which pull its lower mark down to −12.8 eV, and can pull its centre too, which comes out at −4.71 eV, so neither is given as a value.", "Energies are from the valence-band top, and states are counted down to −12 eV, or −17 for Sb 5s, Sb 5p, S 3p and Cl 3p. A shell may have gaps between its marks, so its centre is a mean and needn't be a level. Weight in a distant band can pull a mark far out, and the centre too."]}, "run_times": {"this_property": ["Our DFT code, r²SCAN+rVV10 single point with density of states (40 atoms, 36 k-points, 240-point k-mesh for the density of states, spin-polarised): 6.8 min on 16 vCPUs (AMD EPYC)."]}}